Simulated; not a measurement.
{"formula": "LiLaBiH", "space_group": "P4/nmm", "property": "band gap", "method": {"name": "HSE06, without phonons or spin–orbit coupling, but for the values that name the coupling", "program": "dft", "known_error": "In our tests on 56 compounds of Tl, Pb or Bi, HSE06 without spin–orbit coupling missed the measured gap by 0.5 eV on average, and was usually too wide."}, "notes": ["The change that spin–orbit coupling makes to the gap is from HSE06 made self-consistent with it.", "The gap with the coupling is the one to compare with measurement.", "In our tests on 16 gaps under 4 eV, HSE06 with the coupling was 0.2 eV narrower than measured on average, and it can be 1 eV narrower in an ionic crystal.", "The remaining notes are on the crystal's structure and ground state.", "The ground state's two gaps alone don't show whether spin–orbit coupling has inverted the bands."], "caution": "Some of these results are doubtful; see the notes after them.", "structure": {"origin_choice": 2, "cell": {"a": 4.439, "c": 8.567}, "sites": [["Li", "2a", 0.75, 0.25, 0], ["La", "2c", 0.25, 0.25, 0.3679], ["Bi", "2c", 0.25, 0.25, 0.7889], ["H", "2b", 0.75, 0.25, 0.5]], "relaxed_in": "r²SCAN", "starting_structure": "a calculated one from the Alexandria database"}, "values": {"band_gap_eV": 0.48, "gap_type": "indirect", "valence_top_at": "Z", "conduction_bottom_at": "Γ", "least_direct_gap_eV": 0.52, "least_direct_gap_at": "Z", "band_gap_with_spin_orbit_eV": 0.12, "least_direct_gap_with_spin_orbit_eV": 0.15}, "ground_state": {"method": "r²SCAN", "program": "dft", "energy_above_hull_meV_per_atom": 0, "band_gap_eV": 0.51, "band_gap_with_spin_orbit_eV": 0.2, "magnetic_order": "none"}, "notes_on_the_results": {"notes": ["In so narrow a gap the coupling may have inverted the bands, which this calculation doesn't check."]}, "run_times": {"this_property": ["HSE06 single point with band energies (8 atoms, 108 k-points, bands at 5 k-points): 24 s on 16 vCPUs (Intel Xeon).", "HSE06+SOC single point with band energies, 3 runs (8 atoms, 108 k-points): from 95 s to 4.1 min (both of those: bands at 3 k-points) on 16 vCPUs, summing to 9.0 min.", "Together these used 2.5 vCPU-hours."]}}